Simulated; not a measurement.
{"material": "amorphous SiO₂/largely crystalline HfO₂ with an oxide layer of 50% Dy and 50% Ta", "family": "dipole layers between amorphous silica and largely crystalline hafnia", "design": {"dopant": "Ta", "codopant": "Dy", "share": 50}, "added_cations_1e14_per_cm2": {"Dy": 3.63, "Ta": 3.63}, "method": "Learned potentials made this structure. NEP89 quenched the two films, and PET-MAD relaxed them, and then, with every mass set to 25 u, melted the middle of the stack at 5000 K, held it at 3200 K for 4.5 ps, cooled it to 1400 K in 9 ps and then to 100 K, and relaxed it. r²SCAN in our DFT code at 500 eV (PAW, Γ point, dipole correction) then relaxed it for up to 12 steps, towards 0.12 eV/Å. Atoms tagged 0 stayed where the potentials put them, and those tagged 2 moved as one body. The undoped stacks' and crystalline oxides' values were calculated beforehand in our DFT code, with the same PAW files. A threshold shift is the vacuum step of a blank, which is the same stack with a layer of HfO₂, less this stack's. The learned potential is poor for open 4f shells, so it melted Y in place of Dy, and only the DFT relaxation tells the two apart. There Dy is trivalent, with its 4f electrons held in the core, so their levels are left out of the gap.", "check_against_measurements": "This method missed its check: for six elements, differences between mean shifts were 0.32 V off, where 0.25 was allowed and predicting no change gives 0.44. That supports a large change's direction, and not its size. The other quantities are unchecked. Measured with Dy alone, in other stacks: about −0.25 V from a 1 nm cap, of which an unknown share reached the interface (Van Elshocht et al., Journal of Vacuum Science and Technology B 27, 209, 2009).", "limits": "There is no silicon channel, gate metal or fixed charge, and the layer was put at the interface by hand. The potentials have no explicit long-range electrostatics. PET-MAD's energies favour large dipoles more than r²SCAN's do, so it probably exaggerates differences between layers. The slab's free faces can set its gap. The melt's height is fixed by an assumed volume for each oxide, which the added thickness mostly repeats.", "note": "This is one small glass. Its step scatters from glass to glass by 0.6 to 1.2 V, depending on the layer, so only the mean of many is a prediction. A state's shares are as our DFT code divides it among the atoms, and another division would give other shares.", "caution": "Some of these results are doubtful; see the notes after them.", "zero_of_the_shifts": "The blank only adds HfO₂ to HfO₂, which should shift nothing, yet its vacuum step lies 0.26 ± 0.05 V from that of the stack with no layer, for an unknown cause. So the zero of these shifts is unsure by about that much, and those from the blank were mostly more negative than the measured ones. This layer's mean shift is negative from the blank and positive from the stack with no layer, so the calculation doesn't show which way it moves a threshold.", "threshold_shift_of_all_cells_V": {"mean": -0.116, "standard_error": 0.074, "cells": 128, "mean_from_the_stack_with_no_layer": 0.149}, "r2SCAN": {"vacuum_step_hafnia_less_silica_eV": -1.056, "slab_gap_eV": 3.627, "highest_filled_state_shares": {"Si": 0.0, "O": 0.95, "Hf": 0.05, "Ta": 0.0, "Dy": 0.0}, "lowest_empty_state_shares": {"Si": 0.01, "O": 0.35, "Hf": 0.01, "Ta": 0.61, "Dy": 0.01}, "threshold_shift_V": -1.026, "largest_force_left_eV_per_angstrom": 0.045, "dopants": {"Dy": {"effective_coordination_number": 5.27, "oxygen_bond_angstrom": 2.243, "share_of_its_oxygens_on_Si": 0.38, "share_of_its_oxygens_on_Hf": 0.52}, "Ta": {"effective_coordination_number": 5.03, "oxygen_bond_angstrom": 1.941, "share_of_its_oxygens_on_Si": 0.29, "share_of_its_oxygens_on_Hf": 0.41}}, "Si_O_Si_bridges": 42, "oxygens_on_one_Si": 12, "O_O_bonds": 0}, "structure_from_the_learned_potentials": {"cell_angstrom": [10.5, 10.5, 29.0], "elements": "Si Si Si O O Si O Si O O O O O Si O Si O Si O O O Si O O Si O O O O O Si Si Si O Si Si O Si O O O O Si O Si O O O O O Si Si O O O Si Si O O O Si O O Si O O O O O O O O Hf O O O Hf O O O O O O O O O O O Hf Hf O O O O Hf O Hf Hf Hf Hf Hf O O O O Hf O Hf O Hf Hf O O O O Hf O O Hf O Hf Hf Hf O O Hf Hf O Hf Hf O O O O Hf O O O O O O O O O O O Ta O O O O Ta O O O O Ta O Dy Dy O Dy O O Dy O O Ta", "tags": "100000100111101010100010000011111100110000011010001111111110111101101000122212212212222111111221112121211212122211211122211221112212212111221221111111111111111111111111", "positions_angstrom": [[10.282, 7.202, 14.045], [4.351, 6.326, 8.586], [2.448, 8.462, 7.737], [2.838, 4.144, 5.897], [7.627, 9.33, 5.039], [5.653, 1.527, 7.486], [5.233, 0.724, 8.772], [7.677, 0.293, 5.733], [6.146, 0.677, 6.167], [0.559, 6.268, 12.847], [5.218, 4.648, 14.622], [4.018, 6.111, 10.152], [6.654, 7.921, 11.82], [7.079, 5.138, 5.839], [7.519, 10.085, 10.774], [1.261, 4.443, 6.146], [2.212, 4.26, 10.08], [0.442, 7.311, 6.087], [4.936, 9.211, 10.266], [1.574, 8.473, 6.353], [0.241, 3.421, 5.345], [9.214, 2.897, 5.662], [8.716, 6.058, 12.041], [8.537, 1.519, 5.002], [8.112, 7.9, 5.669], [5.745, 7.101, 8.427], [7.882, 7.853, 7.29], [10.353, 6.924, 7.538], [10.254, 4.352, 10.573], [10.024, 0.19, 11.666], [0.079, 7.716, 9.007], [9.1, 10.234, 10.394], [7.326, 6.508, 11.369], [0.626, 6.402, 9.785], [7.291, 6.694, 8.279], [4.309, 4.074, 6.575], [5.419, 10.446, 12.426], [8.921, 9.672, 14.158], [3.362, 9.729, 8.085], [4.557, 2.524, 6.887], [8.149, 4.062, 5.277], [8.451, 0.153, 7.151], [8.473, 1.536, 8.02], [9.539, 8.758, 9.737], [4.08, 10.317, 9.388], [7.405, 5.312, 7.431], [1.395, 8.617, 8.935], [3.285, 7.091, 7.651], [7.002, 2.208, 8.089], [9.685, 7.836, 5.235], [6.154, 9.406, 11.326], [10.038, 5.142, 12.019], [7.793, 6.519, 9.792], [2.85, 6.264, 16.346], [10.009, 3.961, 13.091], [0.475, 3.23, 14.166], [0.528, 0.404, 12.956], [9.154, 1.025, 9.402], [1.108, 1.975, 13.211], [4.376, 4.826, 8.01], [3.53, 4.729, 10.87], [6.298, 5.361, 11.89], [0.326, 2.97, 17.996], [0.846, 4.82, 9.399], [0.984, 4.418, 7.766], [3.058, 0.668, 10.23], [1.875, 10.088, 12.801], [9.368, 2.627, 7.26], [10.041, 2.768, 15.378], [7.318, 6.586, 5.104], [1.026, 5.926, 5.509], [5.529, 4.662, 5.649], [0.621, 9.736, 19.774], [3.817, 6.232, 22.175], [6.304, 0.986, 23.934], [3.817, 9.732, 22.177], [5.843, 2.357, 19.72], [6.346, 6.233, 21.977], [1.099, 6.228, 21.998], [6.832, 9.435, 17.927], [6.303, 4.484, 23.932], [3.505, 0.979, 23.995], [4.642, 1.023, 20.498], [8.744, 7.98, 23.998], [1.059, 4.479, 23.954], [6.304, 7.989, 23.927], [9.074, 2.726, 22.183], [1.65, 4.163, 14.814], [7.182, 9.385, 19.975], [8.027, 6.249, 16.387], [2.05, 0.771, 19.402], [5.431, 4.359, 20.277], [5.309, 8.295, 20.205], [6.346, 9.74, 21.973], [2.356, 6.23, 23.578], [6.363, 7.315, 15.809], [5.695, 6.221, 19.578], [8.998, 3.058, 17.014], [10.191, 0.977, 22.478], [1.069, 2.534, 19.809], [7.597, 9.731, 23.562], [7.604, 7.127, 19.738], [1.101, 9.731, 21.997], [4.104, 3.584, 17.034], [3.758, 6.35, 19.26], [2.356, 2.728, 23.577], [10.318, 4.715, 20.352], [10.188, 4.477, 22.48], [6.804, 2.873, 17.854], [7.597, 6.23, 23.564], [2.356, 9.73, 23.578], [9.073, 9.728, 22.181], [9.094, 9.528, 19.368], [2.305, 4.157, 19.541], [6.348, 2.729, 21.975], [1.976, 6.113, 20.016], [9.148, 7.454, 17.565], [0.999, 6.247, 18.249], [7.596, 2.727, 23.564], [3.504, 7.98, 23.994], [4.935, 4.482, 22.458], [1.851, 7.821, 17.184], [9.398, 6.284, 19.346], [1.101, 2.724, 21.996], [3.819, 2.731, 22.179], [6.499, 0.806, 17.118], [9.09, 9.504, 17.353], [0.999, 7.631, 15.058], [4.934, 7.984, 22.456], [4.936, 0.982, 22.458], [2.211, 8.434, 19.256], [1.06, 7.981, 23.955], [8.743, 4.477, 23.996], [0.028, 7.728, 20.375], [10.19, 7.98, 22.48], [6.109, 5.537, 17.63], [3.707, 8.812, 17.05], [7.163, 0.893, 19.725], [1.06, 0.981, 23.955], [8.746, 0.976, 23.996], [8.575, 1.024, 17.127], [9.074, 6.229, 22.186], [3.503, 4.481, 23.993], [10.283, 1.058, 20.423], [8.404, 9.084, 15.537], [8.888, 4.956, 17.903], [4.986, 8.512, 15.642], [10.211, 0.131, 14.329], [4.515, 3.436, 11.083], [0.573, 9.474, 17.583], [9.246, 6.304, 14.861], [5.37, 3.982, 12.824], [6.318, 2.138, 15.501], [7.765, 0.122, 13.551], [4.883, 1.148, 18.104], [4.044, 7.933, 14.231], [5.786, 4.028, 16.451], [9.486, 8.411, 13.288], [3.248, 1.071, 12.216], [2.621, 6.172, 14.186], [5.666, 10.269, 15.345], [2.099, 4.363, 17.176], [6.882, 2.769, 12.864], [4.538, 2.23, 13.535], [3.854, 9.963, 19.182], [3.489, 5.077, 12.476], [7.708, 4.305, 15.831], [6.238, 1.234, 13.797]]}, "structure_after_r2SCAN": {"cell_angstrom": [10.5, 10.5, 29.0], "elements": "Si Si Si O O Si O Si O O O O O Si O Si O Si O O O Si O O Si O O O O O Si Si Si O Si Si O Si O O O O Si O Si O O O O O Si Si O O O Si Si O O O Si O O Si O O O O O O O O Hf O O O Hf O O O O O O O O O O O Hf Hf O O O O Hf O Hf Hf Hf Hf Hf O O O O Hf O Hf O Hf Hf O O O O Hf O O Hf O Hf Hf Hf O O Hf Hf O Hf Hf O O O O Hf O O O O O O O O O O O Ta O O O O Ta O O O O Ta O Dy Dy O Dy O O Dy O O Ta", "tags": "100000100111101010100010000011111100110000011010001111111110111101101000122212212212222111111221112121211212122211211122211221112212212111221221111111111111111111111111", "positions_angstrom": [[10.219, 6.687, 13.943], [4.351, 6.326, 8.586], [2.448, 8.462, 7.737], [2.838, 4.144, 5.897], [7.627, 9.33, 5.039], [5.653, 1.527, 7.486], [5.213, 0.725, 8.776], [7.677, 0.293, 5.733], [6.146, 0.677, 6.167], [0.539, 5.772, 12.767], [5.039, 4.117, 14.468], [4.018, 6.057, 10.15], [6.671, 7.618, 11.742], [7.079, 5.138, 5.839], [7.428, 9.862, 10.639], [1.261, 4.443, 6.146], [2.24, 4.175, 9.985], [0.442, 7.311, 6.087], [4.936, 9.022, 10.13], [1.574, 8.473, 6.353], [0.241, 3.421, 5.345], [9.214, 2.897, 5.662], [8.707, 5.617, 11.95], [8.537, 1.519, 5.002], [8.112, 7.9, 5.669], [5.745, 7.101, 8.427], [7.882, 7.853, 7.29], [10.353, 6.924, 7.538], [10.257, 4.096, 10.404], [9.858, -0.068, 11.651], [0.104, 7.627, 9.022], [9.01, 10.093, 10.316], [7.336, 6.181, 11.333], [0.573, 6.29, 9.803], [7.291, 6.694, 8.279], [4.309, 4.074, 6.575], [5.372, 9.928, 12.399], [8.782, 9.12, 14.046], [3.362, 9.729, 8.085], [4.557, 2.524, 6.887], [8.149, 4.062, 5.277], [8.451, 0.153, 7.151], [8.473, 1.536, 8.02], [9.509, 8.658, 9.649], [4.116, 10.252, 9.394], [7.405, 5.312, 7.431], [1.429, 8.523, 8.972], [3.285, 7.091, 7.651], [7.002, 2.208, 8.089], [9.685, 7.836, 5.235], [6.147, 9.066, 11.216], [10.019, 4.697, 11.916], [7.795, 6.361, 9.765], [2.733, 5.63, 16.238], [10.046, 3.402, 12.848], [0.403, 2.69, 14.024], [0.368, -0.112, 12.929], [9.087, 0.953, 9.414], [1.094, 1.367, 13.24], [4.376, 4.826, 8.01], [3.596, 4.575, 10.724], [6.306, 5.073, 11.909], [0.134, 2.3, 17.8], [0.856, 4.731, 9.37], [0.984, 4.418, 7.766], [3.134, 0.483, 10.393], [1.57, 9.388, 12.698], [9.368, 2.627, 7.26], [9.877, 2.264, 15.175], [7.318, 6.586, 5.104], [1.026, 5.926, 5.509], [5.529, 4.662, 5.649], [0.414, 9.047, 19.602], [3.612, 5.522, 21.98], [6.1, 0.276, 23.739], [3.612, 9.022, 21.981], [5.616, 1.702, 19.514], [6.142, 5.523, 21.782], [0.895, 5.518, 21.803], [6.558, 8.756, 17.703], [6.099, 3.774, 23.736], [3.3, 0.269, 23.8], [4.468, 0.328, 20.306], [8.539, 7.27, 23.802], [0.854, 3.769, 23.759], [6.099, 7.279, 23.732], [8.869, 2.015, 21.987], [1.552, 3.619, 14.695], [6.952, 8.69, 19.747], [7.881, 5.632, 16.161], [1.845, 0.088, 19.228], [5.206, 3.683, 20.086], [5.083, 7.603, 20.002], [6.141, 9.029, 21.778], [2.151, 5.52, 23.382], [6.219, 6.666, 15.574], [5.476, 5.549, 19.389], [8.82, 2.433, 16.817], [9.987, 0.267, 22.282], [0.854, 1.838, 19.61], [7.392, 9.021, 23.367], [7.394, 6.465, 19.551], [0.896, 9.021, 21.801], [3.928, 2.966, 16.851], [3.535, 5.648, 19.042], [2.151, 2.018, 23.382], [10.109, 4.021, 20.157], [9.984, 3.767, 22.285], [6.627, 2.267, 17.688], [7.392, 5.52, 23.369], [2.151, 9.02, 23.383], [8.868, 9.018, 21.985], [8.87, 8.858, 19.172], [2.102, 3.448, 19.378], [6.144, 2.019, 21.779], [1.776, 5.394, 19.85], [8.94, 6.818, 17.399], [0.816, 5.578, 18.078], [7.392, 2.017, 23.368], [3.299, 7.27, 23.798], [4.73, 3.772, 22.263], [1.74, 7.175, 17.074], [9.197, 5.617, 19.149], [0.896, 2.014, 21.8], [3.615, 2.021, 21.983], [6.31, 0.192, 16.991], [8.934, 8.868, 17.172], [0.912, 7.086, 14.985], [4.729, 7.274, 22.261], [4.732, 0.272, 22.262], [2.031, 7.777, 19.108], [0.855, 7.271, 23.759], [8.538, 3.767, 23.8], [-0.173, 7.042, 20.184], [9.985, 7.27, 22.284], [5.942, 4.932, 17.463], [3.577, 8.193, 16.912], [6.923, 0.207, 19.408], [0.856, 0.271, 23.759], [8.542, 0.266, 23.801], [8.392, 0.385, 16.913], [8.869, 5.519, 21.99], [3.298, 3.771, 23.797], [10.066, 0.365, 20.225], [8.217, 8.444, 15.363], [8.722, 4.312, 17.694], [4.902, 7.953, 15.53], [10.051, -0.408, 14.301], [4.689, 3.368, 10.763], [0.394, 8.811, 17.43], [9.188, 5.731, 14.704], [5.333, 3.575, 12.616], [6.106, 1.576, 15.365], [7.678, -0.376, 13.435], [4.65, 0.553, 17.902], [3.899, 7.466, 14.121], [5.597, 3.449, 16.27], [9.426, 7.898, 13.171], [3.205, 0.169, 12.401], [2.558, 5.63, 14.095], [5.526, 9.711, 15.185], [1.921, 3.729, 17.016], [6.867, 2.354, 12.764], [4.492, 1.77, 13.193], [3.661, 9.314, 18.989], [3.5, 4.685, 12.353], [7.523, 3.701, 15.627], [6.203, 0.818, 13.633]]}, "notes_on_the_results": {"known_limit": "Where our DFT code holds a lanthanide's 4f shell in the core, it uses pslibrary's PAW files with an added f projector. That projector was set by agreement with VASP, so a repeat in VASP isn't wholly independent. "}, "run_times": ["melt and quench of 2 cells with the learned potential PET-MAD, 64 runs (168 atoms): 2,017 to 6,355 s each on 4 vCPUs (AMD EPYC, Intel Xeon).", "r²SCAN relaxation in our DFT code, 128 runs (168 atoms): 111 to 1,017 s each on 16 vCPUs (AMD EPYC, Intel Xeon).", "HSE06 single point in our DFT code, 4 runs (168 atoms): 610 to 1,222 s each on 16 vCPUs (AMD EPYC, Intel Xeon)."]}